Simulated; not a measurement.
{"formula": "EuC6", "space_group": "P6_3/mmc", "property": "electric field gradients and quadrupole couplings", "method": {"name": "r²SCAN", "program": "dft", "known_error": "In our tests on 74 crystals, none a known magnet or with a U, 83 quadrupole couplings lay typically 10% from the measured ones, but small ones can be far off, and in four salts with nearly degenerate d orbitals Fe's Mössbauer splittings were mostly 1.6 to 3 times too large."}, "notes": ["The gradients are for atoms at rest. Vzz is the tensor's principal value of largest size. A coupling is the size of eQVzz/h, for the isotope's tabulated quadrupole moment Q (Stone, IAEA, INDC(NDS)-0833, 2021).", "Spin–orbit coupling is left out, which can move the gradients at and beside Eu. In our tests it moved some heavy elements' by next to nothing, and Bi's in Bi₂Se₃ by over half.", "We haven't compared a gradient at Eu with measurement, so the known error doesn't cover it.", "The gradients are those of the magnetic state, whose order, uneven filling of the orbitals or slight distortion can give a site a gradient or an asymmetry that the structure's symmetry forbids. Where it makes a site's atoms differ, the largest is given. An NQR line leaves out the hyperfine field of that order, which would split it.", "The remaining notes are on the crystal's structure and ground state.", "r²SCAN puts Eu's filled 4f levels too high, which narrows the gap of a compound of divalent Eu or closes it, and its volume can be 5% too small.", "r²SCAN can choose the wrong magnetic order in a metal."], "caution": "Some of these results are doubtful; see the notes after them.", "structure": {"cell": {"a": 4.316, "c": 9.551}, "sites": [["Eu", "2c", "1/3", "2/3", 0.25], ["C", "12i", 0.3335, 0, 0]], "relaxed_in": "r²SCAN", "starting_structure": "a calculated one from the Materials Project"}, "values": {"sites": {"Eu": {"Vzz_1e21_V_per_m2": -19.2, "asymmetry": 0.0, "Vzz_axis": "along c", "isotope": "151Eu", "quadrupole_coupling_size_MHz": 420, "highest_NQR_line_MHz": 126}, "C": {"Vzz_1e21_V_per_m2": 0.69, "asymmetry": 0.05}}}, "ground_state": {"method": "r²SCAN", "program": "dft", "energy_above_hull_meV_per_atom": 0, "magnetic_order": "antiferromagnetic"}, "notes_on_the_results": {"notes": ["At C, a coarser mesh of k-points may change the gradient by up to a quarter, or by 0.04 × 10²¹ V/m² where it is small."]}, "run_times": {"this_property": ["r²SCAN single point with electric field gradients, 2 runs (28 atoms, spin-polarised): 14 s (225 k-points) and 26 s (441 k-points) on 16 vCPUs (AMD EPYC)."]}}